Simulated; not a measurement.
{"material": "amorphous La₇₉Zr₂₁ oxide", "nominal_atomic_percent": {"La": 30.33, "O": 61.61, "Zr": 8.06}, "how_its_cells_were_made": "The learned potential PET-MAD-S 1.6 cooled 6 melts of about 99 atoms (starting temperature 3900 to 4400 K) at 86 to 260 K/ps, with its pressure corrected to DFT's, to 45% of their starting temperature, and then to 300 K in a few ps. VASP, in r²SCAN+rVV10 without spin, then relaxed each glass's atoms and volume at 0 K. Springs kept the hot anions from pairing. So fast a quench leaves more disorder than a real glass has, and the composition may really crystallise or unmix.", "cell": "Number 2 of 6. One cell's values scatter about the glass's.", "atoms_in_the_cell": {"La": 30, "O": 61, "Zr": 8}, "structure": {"method": "A learned potential's quench, last relaxed in r²SCAN+rVV10 by our DFT code.", "cubic_cell_side_angstrom": 11.705, "positions_angstrom": {"La": [[9.49, 9.57, 9.33], [1.09, 10.03, 3.51], [7.6, 9.52, 0.82], [5.09, 0.41, 11.56], [6.13, 7.44, 9.63], [2.9, 1.36, 5.13], [0.2, 4.14, 6.47], [1.55, 6.08, 2.88], [3.25, 1.55, 8.6], [9.53, 1.75, 8.19], [4.05, 7.65, 0.77], [10.6, 0.25, 0.56], [3.79, 4.81, 6.73], [1.91, 10.4, 10.55], [7.63, 1.14, 2.78], [6.94, 7.81, 6.37], [11.44, 7.55, 6.57], [10.98, 7.54, 0.31], [7.65, 5.72, 1.14], [9.27, 5.76, 8.92], [5.2, 10.27, 3.53], [1.83, 6.89, 9.43], [6.27, 10.94, 8.38], [2.09, 1.63, 1.54], [10.37, 3.71, 2.55], [8.05, 4.61, 5.45], [4.77, 3.71, 3.09], [3.81, 4.17, 11.18], [3.37, 9.64, 6.68], [11.35, 3.9, 10.87]], "O": [[4.04, 6.53, 10.31], [0.89, 0.76, 3.84], [7.16, 9.77, 10.17], [5.26, 8.73, 7.93], [1.71, 9.23, 8.43], [7.36, 2.78, 7.09], [8.38, 3.3, 1.23], [2.26, 3.03, 6.8], [11.05, 3.56, 8.5], [3.25, 5.49, 4.51], [9.11, 8.22, 5.1], [11.08, 7.35, 9.36], [6.39, 4.17, 10.92], [3.18, 7.93, 2.97], [11.66, 11.19, 9.35], [9.5, 5.78, 11.27], [4.76, 3.05, 5.52], [10.43, 9.61, 7.13], [1.63, 4.75, 10.39], [6.76, 5.5, 8.1], [5.45, 0.83, 3.99], [9.91, 9.74, 11.66], [11.47, 6.2, 4.53], [1.11, 9.35, 5.81], [8.5, 0.73, 5.19], [10.48, 3.06, 4.84], [5.92, 5.88, 5.39], [3.14, 10.78, 4.48], [5.7, 6.23, 2.53], [1.1, 11.22, 1.03], [4.98, 0.66, 6.91], [6.43, 7.52, 0.19], [9.85, 5.55, 6.71], [7.01, 10.11, 6.01], [0.08, 2.43, 0.88], [7.49, 0.62, 0.46], [2.66, 2.91, 3.35], [8.58, 11.3, 7.88], [4.66, 2.33, 1.23], [6.4, 1.61, 9.79], [3.33, 5.34, 1.4], [4.07, 11.15, 9.61], [8.45, 3.52, 9.48], [8.97, 7.66, 1.76], [1.81, 8.26, 11.44], [7.06, 3.03, 4.14], [9.96, 1.26, 2.64], [10.51, 10.66, 4.42], [11.57, 5.37, 1.42], [2.87, 1.64, 10.92], [8.9, 5.49, 3.38], [11.62, 8.08, 2.61], [4.9, 10.08, 1.12], [2.19, 0.02, 7.13], [4.43, 3.63, 8.75], [4.95, 8.48, 5.13], [9.7, 1.64, 10.63], [8.23, 7.84, 8.38], [1.62, 6.05, 7.16], [7.4, 10.54, 2.86], [11.11, 0.73, 6.61]], "Zr": [[4.63, 6.84, 4.05], [6.25, 1.7, 5.68], [10.72, 0.98, 4.55], [9.93, 7.27, 3.54], [6.47, 3.65, 8.85], [0.42, 10.8, 7.42], [7.86, 2.41, 11.19], [8.95, 10.51, 5.85]]}}, "density": {"method": "The volume that VASP's r²SCAN+rVV10 gave after the learned potential's quench.", "known_error": "It was 4% from the measured density (root mean square) in 45 oxide glasses and dense films.", "g_per_cm3": 6.08}, "thermal_conductivity": {"method": "Calculated by the harmonic theory of Allen and Feldman, in r²SCAN+rVV10 without spin, by our plane-wave PAW DFT code. That relaxed the cell's atoms again at its volume, to 0.003 eV/Å, and found its force constants by perturbation theory, at 500 eV and Γ. They were interpolated to 4×4×4 wavevectors, with the long-ranged forces of the Born charges. A mode's diffusivity sums its couplings to the others by the heat flux, and we gave that sum's delta function a Gaussian's standard deviation of 0.86 meV, which is four spacings of the lower half of the modes. The modes have Bose–Einstein statistics, and the structure is frozen at every temperature. Anharmonicity, the long free paths of sound waves, any electrons' heat and a film's interfaces are left out.", "known_error": "It usually reads low, and it failed its check on films. For about 55 bulk oxide glasses at room temperature, it gave a median 0.8 of the measured value, and 0.65 to 1.1 for eight in ten. About a quarter of those were measured as diffusivities, which we multiplied by our own heat capacities. For 19 oxide and nitride films the median was 0.8 too, but that range was 0.5 to 1.6, and it predicted the changes between one laboratory's films no better than assuming none. In–Zn and In–Ga–Zn oxides read 0.45 to 0.75, and no oxide of Hf or Zr could be checked. Other temperatures are nearly unchecked, and the cold values can be much lower still, as Si₃N₄'s was at 100 K.", "cautions": ["Some of these results are doubtful; see the notes after them."], "at_300_k_w_per_m_k": 0.737, "along_x_y_and_z_at_300_k_w_per_m_k": [0.719, 0.702, 0.79], "by_temperature_w_per_m_k": {"100 K": 0.427, "150 K": 0.559, "200 K": 0.645, "250 K": 0.7, "300 K": 0.737, "400 K": 0.78, "500 K": 0.802, "600 K": 0.815}, "notes_on_the_results": {"cautions": ["In this cell, some interpolated modes away from Γ are imaginary, and are left out."]}}, "dielectric_response": {"method": "Perturbation theory in r²SCAN+rVV10 by our DFT code, on a shifted 2×2×2 mesh, with the ions' part from the harmonic modes at Γ. One soft mode can dominate that part in a cell.", "known_error": "These weren't themselves checked against measurements. In 356 oxide cells both constants were a median 2% above those of a method in VASP, whose static constant erred by about 25% against measured oxides. That one was 1.6 to 1.8 times too high for five of nine films with much La or Zr, and only 0.4 to 0.6 of the four highest measured constants, those of Nb₂O₅, SrTa₂O₆, LaLuO₃ and a bismuth borate.", "electronic_dielectric_constant": 4.34, "static_dielectric_constant": 24.9, "mean_born_charges_e": {"La": 4.11, "O": -2.65, "Zr": 4.79}}, "notes_on_the_results": {"remarks": ["1 of the 6 melts showed Bragg peaks at first, and ended amorphous only when cooled again, faster."]}, "run_times": ["r²SCAN+rVV10 relaxation, perturbation theory with a field and Allen–Feldman sums in our DFT code (99 atoms): 885 s on 16 vCPUs (AMD EPYC)."]}